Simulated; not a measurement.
{"material": "Al0.67Sc0.33N with Mg on 8.33% of the cation sites and Ti on 8.33% of the cation sites, stress-free", "wanted": "its permittivity, stiffness and piezoelectric constants", "series": ["Wurtzites with 4 Mg on cation sites and 4 Ti on cation sites, in a cell of 48 formula units, stress-free: the host changes", "Al0.67Sc0.33N with n Mg on cation sites and n Ti on cation sites, in a cell of 48 formula units, stress-free: the number n changes", "Al0.67Sc0.33N with 4 X on cation sites and 4 Ti on cation sites, in a cell of 48 formula units, stress-free: the element X changes", "Al0.67Sc0.33N with 4 Mg on cation sites and 4 X on cation sites, in a cell of 48 formula units, stress-free: the element X changes"], "method": "Plane-wave PAW DFT in our DFT code, at 0 K, in a neutral periodic cell of 48 formula units, Al24Sc16Ti4Mg4N48, with a smooth cutoff centred at 570 eV (510 in HSE06). Structures were searched with the learned potential PET-MAD, and relaxed on the forces of r²SCAN+rVV10. The cations are in one fixed quasi-random arrangement. The cell's a and c are relaxed, and it keeps its hexagonal shape. Values in r²SCAN, PBEsol, LDA and HSE06 are each relaxed again in that functional, on its own lattice. Gaps are between the last filled and the first empty level on four k-points that include Γ, after a search for lower electronic states. Optical permittivities and Born charges are by perturbation theory, on k-points that our DFT code refines. The ions' harmonic response, the stiffness and the Berry phases are by finite differences on the k-point (¼, ¼, ¼), and in HSE06 on those four points.", "definitions": "Permittivities are relative and at fixed strain, stiffnesses are at fixed field, and piezoelectric constants are the proper ones. All are those of one domain, with no part from moving walls, hopping defects or a change of phase. Axis 3 is c, from a cation to the anion that it bonds along c, and the tensors are averaged about it. d33f = e33/C33 and e31f = e31 − e33·C13/C33 are a clamped film's, kt² = e33²/(e33² + ε₀·ε33·C33), and the sound speed is the longitudinal one at open circuit. The effective polar frequency is that at which one vibration with all the Born charges' strength would give the ions' part of the permittivity. The shifts are means along axis 3, for a field or a strain along it, and linearity is tested only there. Coordinations are Hoppe's effective ones.", "known_errors": ["Mean errors of r²SCAN+rVV10 against measurements at room temperature, with marks that were set beforehand: undoped wurtzites' stiffness, 5% on 15 values (mark 10%); undoped wurtzites' piezoelectric constants, 17% on 6 values (mark 20%); undoped wurtzites' static permittivity, 8% on 5 values (mark 15%); AlScN's stiffness, 5% on 14 values (mark 10%) and 8% on 6 changes with doping (mark 50%); AlScN's piezoelectric constants e, 10% on 11 values (mark 20%) and 22% on 2 changes with doping (mark 50%); AlScN's piezoelectric constants d, 13% on 7 values (mark 30%); d33 in wurtzite alloys other than AlScN, 57% on 4 values (mark 30%), which misses; their gain in d33, 37% on 6 changes with doping (mark 50%); AlN alloys' coupling, 36% on 7 values (mark 30%) and 65% on 2 changes with doping (mark 50%), which misses; AlN alloys' sound speed, 6% on 5 values (mark 7%) and 20% on 3 changes with doping (mark 50%); AlN alloys' static permittivity, 19% on 8 values (mark 20%); wurtzites' optical permittivity, 12% on 11 values (mark 10%) and 37% on 5 changes with doping (mark 50%), which misses.", "For AlN and its alloys alone, the sizes were off by these amounts: static permittivity −35 to +15% (9 values); constants e −13 to +24% (14 values); constants d −22 to +28% (9 values); coupling −4 to +94% (7 values); stiffness −16 to +14% (19 values); optical permittivity −6 to −3% (3 values).", "Most alloys' measured values are films' or resonators', and laboratories differ by up to about half, so that error may not all be the method's. Strained films, GaN's piezoelectric constants and hosts other than AlN, GaN and ZnO weren't checked against measurements.", "Against denser k-meshes, in three alloys, the semilocal permittivities, stiffnesses and e33 moved by 0.2% at most, and the shears' e by under 2%.", "In 8 polar cells VASP, along our DFT code's patterns of shifts, differed on average by 12.6% in the ions' part of ε33, 1.2% in e33 and 0.3% in C33.", "In 12 nitride alloys, the standard deviation between two or three quasi-random arrangements was 0 to 8% in e33, 1 to 12% in d33f and 0 to 5% in ε33."], "doubts": ["Some of these results are doubtful; see the notes after them."], "phases": {"wurtzite": {"static_permittivity_33": {"r²SCAN+rVV10": 15.74, "r²SCAN": 15.38, "PBEsol": 19.44, "HSE06": 15.34}, "static_permittivity_11": {"r²SCAN+rVV10": 10.11, "r²SCAN": 10.16, "PBEsol": 10.82, "HSE06": 9.88}, "optical_permittivity_33": {"r²SCAN+rVV10": 5.71, "r²SCAN": 5.66, "PBEsol": 6.39, "HSE06": 5.34}, "optical_permittivity_11": {"r²SCAN+rVV10": 5.33, "r²SCAN": 5.3, "PBEsol": 5.87, "HSE06": 5.01}, "e33_C_per_m2": {"r²SCAN+rVV10": 3.3, "r²SCAN": 3.07, "PBEsol": 4.18, "HSE06": 3.22}, "e31_C_per_m2": {"r²SCAN+rVV10": -0.74, "r²SCAN": -0.69, "PBEsol": -0.86, "HSE06": -0.7}, "e15_C_per_m2": {"r²SCAN+rVV10": -0.17, "r²SCAN": -0.17, "PBEsol": -0.14, "HSE06": -0.16}, "d33_pm_per_V": {"r²SCAN+rVV10": 61.0, "r²SCAN": 47.1, "PBEsol": 416.5, "HSE06": 55.1}, "d31_pm_per_V": {"r²SCAN+rVV10": -20.3, "r²SCAN": -15.9, "PBEsol": -133.1, "HSE06": -18.3}, "d15_pm_per_V": {"r²SCAN+rVV10": -1.6, "r²SCAN": -1.6, "PBEsol": -1.3, "HSE06": -1.5}, "d33f_pm_per_V": {"r²SCAN+rVV10": 22.84, "r²SCAN": 19.96, "PBEsol": 42.89, "HSE06": 21.79}, "e31f_C_per_m2": {"r²SCAN+rVV10": -3.84, "r²SCAN": -3.33, "PBEsol": -6.74, "HSE06": -3.63}, "thickness_coupling_kt2_percent": {"r²SCAN+rVV10": 35.1, "r²SCAN": 31.1, "PBEsol": 51.0, "HSE06": 34.1}, "C33_GPa": {"r²SCAN+rVV10": 145, "r²SCAN": 154, "PBEsol": 98, "HSE06": 148}, "C11_GPa": {"r²SCAN+rVV10": 289, "r²SCAN": 288, "PBEsol": 276, "HSE06": 292}, "C12_GPa": {"r²SCAN+rVV10": 154, "r²SCAN": 149, "PBEsol": 159, "HSE06": 151}, "C13_GPa": {"r²SCAN+rVV10": 136, "r²SCAN": 132, "PBEsol": 137, "HSE06": 134}, "C44_GPa": {"r²SCAN+rVV10": 105, "r²SCAN": 102, "PBEsol": 109, "HSE06": 106}, "sound_speed_along_c_km_per_s": {"r²SCAN+rVV10": 8.07, "r²SCAN": 8.11, "PBEsol": 7.6, "HSE06": 8.1}, "gap_eV": {"r²SCAN+rVV10": 2.21, "r²SCAN": 2.22, "PBEsol": 1.89, "HSE06": 3.16}, "lattice_constants_A": {"r²SCAN+rVV10": [3.324, 4.922], "r²SCAN": [3.323, 4.957], "PBEsol": [3.354, 4.789], "HSE06": [3.322, 4.935]}, "no_value": {"LDA": "It flattened into the non-polar layered structure. It ended with a mean buckling of 0.04 Å, 23 columns flat, and its atoms 0.11 Å rms sideways from their sites."}, "what_explains_them_in_r²SCAN+rVV10": {"c_over_a": 1.481, "mean_u": 0.4055, "least_and_most_buckling_of_a_column_A": [0.28, 0.6], "volume_per_cation_site_A3": 23.55, "density_g_per_cm3": 3.42, "by_element": {"Al": {"coordination": 3.9, "bond_A": 1.905, "bader_charge_e": 2.49, "born_charge_11_33_e": [2.7, 2.8], "shift_against_N_pm_per_MV_per_cm": 0.34, "shift_against_N_pm_per_percent_of_strain": 1.44}, "Sc": {"coordination": 4.0, "bond_A": 2.082, "bader_charge_e": 1.88, "born_charge_11_33_e": [3.02, 3.33], "shift_against_N_pm_per_MV_per_cm": 0.54, "shift_against_N_pm_per_percent_of_strain": 2.38}, "Ti": {"coordination": 3.9, "bond_A": 1.935, "bader_charge_e": 2.03, "born_charge_11_33_e": [3.56, 4.03], "shift_against_N_pm_per_MV_per_cm": 0.38, "shift_against_N_pm_per_percent_of_strain": 1.71}, "Mg": {"coordination": 3.9, "bond_A": 2.075, "bader_charge_e": 1.7, "born_charge_11_33_e": [1.88, 2.11], "shift_against_N_pm_per_MV_per_cm": 0.38, "shift_against_N_pm_per_percent_of_strain": 1.59}, "N": {"coordination": 3.7, "bond_A": 1.962, "bader_charge_e": -2.18, "born_charge_11_33_e": [-2.81, -3.02]}}, "largest_shear_stress_that_the_held_shape_leaves_GPa": 0.3, "effective_polar_frequency_11_33_per_cm": [600, 443], "ions'_part_of_the_permittivity_33": {"linear": 10.03, "between fields of ±1 MV/cm": 10.02}, "with_the_ions_clamped": {"e33_C_per_m2": -0.49, "C33_GPa": 332}, "ions'_part_of_e33_C_per_m2": {"linear": 3.79, "between strains of ±0.5%": 3.79}}}}, "changes": {"from": "AlN with Sc on 33.3% of the cation sites, stress-free", "the wurtzite phase's static permittivity along c": {"r²SCAN+rVV10": 2.81, "r²SCAN": 2.49, "PBEsol": 5.53, "HSE06": 2.56, "methods_agree_on_the_sign": "yes"}, "the wurtzite phase's e33, in C/m²": {"r²SCAN+rVV10": 0.78, "r²SCAN": 0.66, "PBEsol": 1.49, "HSE06": 0.69, "methods_agree_on_the_sign": "yes"}, "the wurtzite phase's d33 with its plane clamped, in pm/V": {"r²SCAN+rVV10": 10.78, "r²SCAN": 8.64, "PBEsol": 28.37, "HSE06": 9.62, "methods_agree_on_the_sign": "yes"}, "the wurtzite phase's thickness coupling kt², in %": {"r²SCAN+rVV10": 14.1, "r²SCAN": 11.8, "PBEsol": 27.0, "HSE06": 12.7, "methods_agree_on_the_sign": "yes"}, "the wurtzite phase's C33, in GPa": {"r²SCAN+rVV10": -64, "r²SCAN": -59, "PBEsol": -87, "HSE06": -60, "methods_agree_on_the_sign": "yes"}}, "r²SCAN+rVV10_structure_of_the_wurtzite_phase": {"cell_A": [[9.971, 0.0, 0.0], [0.0, 11.514, 0.0], [0.0, 0.0, 9.844]], "fractional_positions": {"Al": "0.0008 0.0080 0.0049; 0.1655 0.2405 0.0061; 0.9949 0.1586 0.2507; 0.9939 0.0042 0.5038; 0.9933 0.1614 0.7567; 0.1591 0.9274 0.2574; 0.9922 0.4975 0.5104; 0.9980 0.6751 0.7448; 0.1608 0.9229 0.7527; 0.3365 0.1684 0.2600; 0.5076 0.4086 0.2624; 0.5142 0.2501 0.5021; 0.3415 0.4967 0.0121; 0.4996 0.7502 0.0007; 0.5095 0.9191 0.2582; 0.5081 0.7497 0.5039; 0.5039 0.9165 0.7510; 0.8361 0.2415 0.0023; 0.6685 0.1622 0.2577; 0.8288 0.2457 0.5046; 0.6725 0.1595 0.7534; 0.8358 0.9226 0.2598; 0.6722 0.5005 0.5030; 0.8379 0.9253 0.7507", "Sc": "0.1598 0.4096 0.2371; 0.9950 0.4985 0.9859; 0.1624 0.7574 0.9999; 0.1583 0.7566 0.4913; 0.3318 0.9994 0.0050; 0.5008 0.2525 0.9999; 0.3391 0.9964 0.4847; 0.3335 0.1620 0.7359; 0.5014 0.4143 0.7390; 0.3384 0.6750 0.2424; 0.3312 0.4966 0.4807; 0.3317 0.6705 0.7457; 0.6693 0.9991 0.9915; 0.8295 0.4084 0.2547; 0.8340 0.7597 0.9911; 0.6679 0.6683 0.2515", "Ti": "0.1550 0.2483 0.4946; 0.1648 0.4114 0.7550; 0.8328 0.4067 0.7441; 0.6716 0.6735 0.7463", "Mg": "0.9940 0.6702 0.2574; 0.6728 0.0000 0.5016; 0.6610 0.4982 0.9961; 0.8325 0.7553 0.4990", "N": "0.9992 0.0034 0.1964; 0.1650 0.2304 0.2024; 0.9907 0.1679 0.4461; 0.1438 0.4079 0.4543; 0.0009 0.0063 0.6968; 0.1459 0.2506 0.6922; 0.0022 0.1700 0.9481; 0.1802 0.4062 0.9555; 0.9928 0.4990 0.1912; 0.1660 0.7683 0.2145; 0.9979 0.6509 0.4714; 0.1521 0.9340 0.4472; 0.0012 0.4996 0.7154; 0.1566 0.7613 0.7118; 0.0001 0.6670 0.9366; 0.1542 0.9305 0.9445; 0.3375 0.0052 0.2261; 0.5003 0.2466 0.2151; 0.3357 0.1856 0.4610; 0.5156 0.4115 0.4629; 0.3341 0.9861 0.7027; 0.5170 0.2393 0.6968; 0.3229 0.1707 0.9459; 0.4872 0.4204 0.9434; 0.3455 0.4887 0.2146; 0.5043 0.7667 0.1901; 0.3441 0.6727 0.4631; 0.5081 0.9026 0.4467; 0.3153 0.4922 0.6950; 0.5110 0.7569 0.6978; 0.3404 0.6579 0.9674; 0.4949 0.9042 0.9413; 0.6671 0.0034 0.2078; 0.8342 0.2332 0.1941; 0.6705 0.1767 0.4472; 0.8338 0.4117 0.4747; 0.6681 0.9987 0.7184; 0.8343 0.2387 0.6974; 0.6779 0.1729 0.9434; 0.8287 0.3974 0.9335; 0.6573 0.4904 0.2064; 0.8307 0.7669 0.2012; 0.6590 0.6583 0.4647; 0.8469 0.9253 0.4481; 0.6809 0.5043 0.7010; 0.8345 0.7591 0.7195; 0.6550 0.6718 0.9390; 0.8509 0.9321 0.9410"}}, "notes_on_the_results": {"doubts": ["The wurtzite phase's softest strain has a modulus of 51 GPa in r²SCAN+rVV10, 61 GPa in r²SCAN, 9 GPa in PBEsol and 54 GPa in HSE06, so the constants d that involve it are uncertain.", "The methods disagree widely on the wurtzite phase's d33 with its plane clamped, in pm/V: from 19.96 to 42.89."]}, "run_times": ["one phase's search with PET-MAD, and its r²SCAN+rVV10 relaxations in our DFT code, 2 runs (96 atoms): 196 to 325 s each on 8 vCPUs (Intel Xeon).", "r²SCAN+rVV10 relaxations and responses to fields and strains, for 1 phase, in our DFT code (96 atoms): 1,165 s on 16 vCPUs (Intel Xeon).", "the phases relaxed again in r²SCAN, in our DFT code, with steps from PET-MAD (96 atoms): 109 s on 8 vCPUs (Intel Xeon).", "r²SCAN relaxations and responses to fields and strains, for 1 phase, in our DFT code (96 atoms): 981 s on 16 vCPUs (AMD EPYC 9755).", "the phases relaxed again in PBEsol, in our DFT code, with steps from PET-MAD (96 atoms): 63 s on 8 vCPUs (Intel Xeon).", "PBEsol relaxations and responses to fields and strains, for 1 phase, in our DFT code (96 atoms): 913 s on 16 vCPUs (Intel Xeon).", "the phases relaxed again in LDA, in our DFT code, with steps from PET-MAD (96 atoms): 110 s on 8 vCPUs (AMD EPYC).", "HSE06 relaxations and responses to fields and strains, for 1 phase, in our DFT code (96 atoms): 10,604 s on 16 vCPUs (Intel Xeon)."]}